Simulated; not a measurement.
{"formula": "K5VI8", "space_group": "Cmmm", "property": "relaxed structure and formation energy", "method": {"name": "r²SCAN+U+rVV10 (U = 1 eV on V)", "program": "our DFT code", "known_error": "On oxides and halides with a U in our tests, it missed measured formation enthalpies by 0.03 eV per atom and volumes by 2% on average. Its competing phases and elements may have used any of our builds. Put on one zero, their energies agreed within 0.13 meV per atom in nine of ten, but about one magnetic run in fifty ended in another state."}, "notes": ["A learned potential took the relaxation's first steps, and DFT finished it. No distortion of lower symmetry was looked for, except any that an order of spins or orbitals brings, so the crystal may be unstable against one.", "The values with spin–orbit coupling rest on a further run, with no atom moved and the spins started along c. All the others leave it out. In our tests on six compounds, our DFT code and VASP differed by 0.01 eV per atom on average in the coupling's effect on the formation energy.", "The hull is built from a list of measured and predicted phases of these elements, in the same method. Most of those were relaxed by a learned potential and then loosely by DFT, which in a few left the potential's cell as it was.", "The energies of the metals with a U, and of O₂, F₂ and Cl₂, each have a shift that is fitted to measured formation enthalpies.", "A label such as K1 counts that element's sites, in the structure's order.", "The formation energy is relative to bcc K, V's fitted energy and solid I₂.", "Our list of phases has no other structure of this formula, so none was compared.", "In our tests on five chlorides and bromides, the gap in r²SCAN with a U was up to 1.5 eV too narrow.", "With spin–orbit coupling a gap in r²SCAN+U+rVV10 is usually too narrow, so it needn't be nearer the real one than the gap without.", "r²SCAN+U+rVV10 can choose the wrong magnetic order, or give one to a crystal that really has none."], "caution": "Some of these results are doubtful; see the notes after them.", "values": {"formation_energy_eV_per_atom": -1.329, "energy_above_hull_meV_per_atom": 50, "band_gap_eV": 1.34, "gap_is_direct": false, "least_direct_gap_eV": 1.37, "density_g_per_cm3": 3.24, "volume_Å3_per_atom": 46.21, "magnetic_order": "ferromagnetic", "kind_of_order_is_decided_in_this_method": false, "net_moment_μB_per_formula_unit": 2.0, "formation_energy_with_spin_orbit_eV_per_atom": -1.314, "band_gap_with_spin_orbit_eV": 1.17, "dimensions_of_bonding": 3, "is_polar": false, "nearest_neighbours_Å": {"V–I": 2.79, "K–I": 3.43}, "neighbours": {"K1": "6 I (2 at 3.48 and 4 at 3.54 Å) [KI₆ octahedron, angles 69 to 111°]", "K2": "6 I (2 at 3.43, 2 at 3.48 and 2 at 3.49 Å) [KI₆ octahedron, angles 70 to 100°]", "V": "6 I (4 at 2.79 and 2 at 2.87 Å) [VI₆ octahedron]", "I1": "5 K (4 at 3.43 and 1 at 3.48 Å)", "I2": "1 V at 2.87 Å and 4 K at 3.49 Å", "I3": "1 V at 2.79 Å and 3 K (2 at 3.48 and 1 at 3.54 Å)"}, "lowest_mixture_of_other_formulas": [{"formula": "KI", "space_group": "Fm-3m", "share_of_atoms": 0.643, "formation_energy_eV_per_atom": -1.693, "structure_is_from": "the Materials Project"}, {"formula": "VI2", "space_group": "P-3m1", "share_of_atoms": 0.214, "formation_energy_eV_per_atom": -0.774, "structure_is_from": "the Materials Project"}, {"formula": "KI3", "space_group": "Pnma", "share_of_atoms": 0.143, "formation_energy_eV_per_atom": -0.867, "structure_is_by_analogy": true}], "energy_above_that_mixture_meV_per_atom": 50}, "structure": {"cell": {"a": 9.689, "b": 13.681, "c": 9.761}, "sites": [["K", "2a", 0, 0, 0], ["K", "8m", 0.25, 0.25, 0.2493], ["V", "2d", 0, 0, 0.5], ["I", "4i", 0, 0.2547, 0], ["I", "4j", 0, 0.2096, 0.5], ["I", "8o", 0.2064, 0, 0.2999]], "relaxed_in": "r²SCAN+U+rVV10 (U = 1 eV on V)", "before_relaxation": {"source": "a calculated one, made by putting other elements into a structure from the Materials Project or the Crystallography Open Database and relaxing it with the learned potential PET-OMat", "space_group": "Cmmm", "cell": {"a": 9.922, "b": 14.059, "c": 10.067}, "sites": [["K", "2a", 0, 0, 0], ["K", "8m", 0.25, 0.25, 0.2481], ["V", "2d", 0, 0, 0.5], ["I", "4i", 0, 0.2497, 0], ["I", "4j", 0, 0.2028, 0.5], ["I", "8o", 0.2006, 0, 0.3047]]}}, "notes_on_the_results": {"notes": ["Another state ties with parallel spins, which are shown by convention.", "The magnetic order is undecided, since the lowest states are too close to rank with confidence. The spins lie 8.4 Å or more apart and hardly couple, so they would be paramagnetic at all but the lowest temperatures.", "Occupations of the d shells' natural orbitals, out of 1 for each spin, with U = 1 eV on V: V, majority 1.00 × 2, 0.46, 0.28, 0.13 and minority 0.25, 0.22, 0.07, 0.04 × 2.", "The electrons with a U may settle in several states, and this is the lowest that a search found in this cell.", "The band gap is indirect, from the zone-boundary point k = (0, 0, 0.5) to Γ. Both edges of the gap belong to the majority spin. The least direct gap within one spin lies at the zone-boundary point k = (0, 0, 0.5). Here k is in the reciprocal axes of the conventional cell."]}, "run_times": {"relaxation_and_ground_state": ["The learned potential PET-OMat, first guess at the structure, which DFT may not use (14 atoms): 10 s on 4 vCPUs (AMD EPYC).", "Our DFT code, r²SCAN+U+rVV10 single point, 7 runs (14 atoms): from 16 s (16 k-points, light settings) to 33 s (16 k-points, spin-polarised) on 4 vCPUs (Intel Xeon), summing to 3.0 min.", "Our DFT code, r²SCAN+U+rVV10 single point, 7 runs (spin-polarised, light settings): from 6 s (28 atoms, 8 k-points) to 36 s (28 atoms, 16 k-points) on 16 vCPUs, summing to 1.9 min.", "Our DFT code, r²SCAN+U+rVV10 search for the lowest filling of the orbitals, 2 runs (14 atoms, 8 k-points, spin-polarised, light settings): 56 s to 4.5 min each on 4 vCPUs (Intel Xeon).", "Our DFT code, r²SCAN+U+rVV10 relaxation, 4 runs (spin-polarised): from 12 s (14 atoms, 60 k-points, 2 steps) to 28 s (28 atoms, 32 k-points, 2 steps) on 16 vCPUs, summing to 78 s.", "Our DFT code, r²SCAN+U+rVV10 single point with band energies, 3 runs (14 atoms, spin-polarised): from 7 s (8 k-points, bands at 10 k-points) to 42 s (64 k-points, bands at 39 k-points) on 16 vCPUs, summing to 88 s.", "Our DFT code, r²SCAN+U+rVV10+SOC single point with band energies, 2 runs (14 atoms, 8 k-points): 47 s (with a search for the band edges over many further k-points) and 61 s (bands at 10 k-points) on 16 vCPUs (Intel Xeon).", "Together these used 2.3 vCPU-hours."]}}